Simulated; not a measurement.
{"formula": "Ge2Te2S", "space_group": "Cmc2_1", "property": "surface energy and work function", "of": {"face": "(0 0 1)", "terminations": ["Te (out of TeS), with Ge at 0.59 Å beneath it as cut", "Ge, with S (out of TeS) at 0.09 Å and Te at 2.29 Å beneath it as cut"]}, "method": {"name": "r²SCAN+rVV10 on a slab", "program": "dft", "known_error": "In our r²SCAN tests, work functions were 0.2 eV too low on average and up to 0.7 (37 faces of 16 crystals), and five elements' mean surface energies within 21% of measurement; compounds' are untested."}, "notes": ["The surface stress is rough: in our test on one face of a metal, it went from 0.8 to 1.9 N/m with the mesh and the thickness.", "The cut isn't flat, but goes round some atoms.", "The cut breaks 9.0 Ge–Te (2.79 to 3.16 Å) and 2.3 Te–Te (2.97 Å) bonds per nm², for the two new faces together.", "The slab's two sides differ, so its energy and stress are their means, and any pair of numbers is in the order of the terminations.", "The slab is bare and stoichiometric. A learned potential (PET-OMat) chose its cut and starting positions, from which r²SCAN+rVV10 relaxed it, with its middle held. A reconstruction may have been missed, and no other thickness was tried.", "The values leave out spin–orbit coupling."], "values": {"mean_surface_energy_J_per_m2": 0.41, "work_function_eV": [4.87, 4.66], "mean_tensile_surface_stress_averaged_over_directions_N_per_m": 0.1, "outer_atoms_move_out_from_slab_middle_A": [{"Te": 0.09}, {"Ge": -0.23}]}, "structure": {"cell": {"a": 3.871, "b": 22.882, "c": 5.78}, "sites": [["Ge", "4a", 0, 0.1069, 0], ["Ge", "4a", 0, 0.3098, 0.083], ["Te", "4a", 0, 0.2991, 0.6014], ["Te", "4a", 0, 0.485, 0.4793], ["S", "4a", 0, 0.1199, 0.5978]], "relaxed_in": "r²SCAN+rVV10", "starting_structure": "a calculated one from the Alexandria database", "slab": {"atoms": 30, "thickness_A": 17.3, "surface_cell": {"a": 3.87, "b": 11.6, "gamma": 99.6}}}, "ground_state": {"method": "r²SCAN+rVV10", "program": "dft", "energy_above_hull_meV_per_atom": 102, "magnetic_order": "none"}, "notes_on_the_results": {"notes": ["Another cut of this face gives 0.43 J/m², as the mean of its two sides."]}, "run_times": {"this_property": ["The learned potential PET-OMat, first guess at the structure, which DFT may not use (10 atoms): 12 s on 4 vCPUs (AMD EPYC).", "The learned potential PET-OMat, screening and relaxations of candidate slabs, 3 runs (at most 112 atoms): from 21 s (1 face) to 4.7 min (15 faces) on 16 vCPUs (AMD EPYC), summing to 6.3 min.", "r²SCAN+rVV10 relaxation in a fixed cell (40 atoms, 21 k-points, cell with vacuum, 8 steps): 7 s on one H100 GPU.", "r²SCAN+rVV10 relaxation in a fixed cell, 3 runs (cell with vacuum): from 14 s (10 atoms, 70 k-points, 7 steps) to 2.1 min (30 atoms, 40 k-points, 8 steps) on 16 vCPUs (AMD EPYC), summing to 4.5 min.", "r²SCAN+rVV10 single point (40 atoms, 40 k-points, cell with vacuum): 3.4 min on 4 vCPUs (Intel Xeon 6975P-C).", "r²SCAN+rVV10 single point, 5 runs: from 10 s (10 atoms, 140 k-points, cell with vacuum) to 75 s (30 atoms, 70 k-points, cell with vacuum) on 16 vCPUs (AMD EPYC), summing to 3.5 min.", "r²SCAN+rVV10 single point (10 atoms, 880 k-points): 3.7 min on 4 vCPUs (Intel Xeon Platinum 8175M).", "Together these used 4.3 vCPU-hours and 7 s of an H100.", "These runs were for 4 cuts of its faces together."]}}